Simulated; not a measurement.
{"formula": "Zn2SnO4", "space_group": "P4_122", "property": "a dopant's or impurity's charge states, levels and formation energy", "of": {"defect": "interstitial Ru"}, "series": ["Guests between the atoms in Zn2SnO4 (P4_122)", "Ru between the atoms in different crystals"], "results": {"r²SCAN": {"method": {"name": "r²SCAN supercell at one k-point, searched from several starting structures in PBEsol, corrected for its size, and set against HSE06's band edges", "program": "VASP 6.6.1 for the supercells and the alignment of the band edges, and our DFT code for the host's permittivities, gap in HSE06 and competing phases, with our own scripts for the search, the relaxations and the size correction", "known_error": "As it's run here, against 10 measured levels of interstitials (all in Si or Ge), this method was 0.08 eV off on average, or 7% of the gap (18% at worst), where guessing mid-gap is 27% off. Any that it didn't find in the gap (2) count as at its edge. That passed our mark. As it's run here, against 33 measured levels of 4d and 5d metals on a site (21 in Si or Ge), this method was 0.18 eV off on average, or 14% of the gap (35% at worst), and mostly too high, where guessing mid-gap is 26% off. Any that it didn't find in the gap (5) count as at its edge. That passed our mark. The tests of the method as it's run here weren't blind: the calculation, and our rules for which values count, were refined after results on those cases had been seen, though nothing was fitted to them. Formation energies were checked only for 8 interstitial 3d metals in Si, and were 0.43 eV (16%) from measured ones on average, and mostly too low.", "formation_energies": "They are VASP's, all lowered by 0.29 eV, which is our DFT code's difference from it on single points at a charge of +3, each with its own elements. That is because VASP's PAW files here are lighter. At a charge of +5 the shifted energy still lies about 0.15 eV above our DFT code's."}, "values": {"host_band_gap_in_HSE06_eV": 3.27, "stable_charges": [5, 4, 3, 2, 1], "further_charges_may_be_stable": true, "transition_levels": [{"charges": "+5/+4", "above_valence_band_eV": 0.2, "below_conduction_band_eV": 3.07}, {"charges": "+4/+3", "above_valence_band_eV": 1.35, "below_conduction_band_eV": 1.92}, {"charges": "+3/+2", "above_valence_band_eV": 2.67, "below_conduction_band_eV": 0.6}, {"charges": "+2/+1", "above_valence_band_eV": null, "below_conduction_band_eV": null}], "formation_energy_with_fermi_level_at_valence_band_top_eV": {"+5": -5.6, "+4": -5.4, "+3": -4.05, "+2": -1.39, "+1": null}, "formation_energy_with_fermi_level_in_mid_gap_eV": 0.85, "growth_for_these_energies": {"favours_the_defect": "most", "chemical_potentials_from_elements_at_0_K_eV": {"Ru": 0.0}, "in_equilibrium_with": ["elemental Ru"]}, "unpaired_electrons": {"+5": 3, "+4": 2, "+3": 1, "+2": 0}, "capture_of_a_carrier": {"charge_before": 4, "captures": "electron", "zero_phonon_line_eV": 1.93, "relaxation_energy_eV": 0.67, "mean_phonon_energy_meV": 64, "huang_rhys_factor": 10.5, "classical_barrier_to_nonradiative_capture_eV": 0.58, "emission_peak_if_radiative_eV": 1.25, "emission_width_at_300_K_eV": 0.53}}, "bader_charges": {"method": "Bader's partition of r²SCAN's density in our DFT code, on VASP's structures and spins, in units of e. They are usually much smaller than formal charges.", "by_the_cell's_charge": {"+5": {"guest": 2.12, "nearest_neighbours": [{"element": "O", "count": 6, "mean_charge": -1.16, "in_the_perfect_crystal": -1.3}]}, "+4": {"guest": 1.85, "nearest_neighbours": [{"element": "O", "count": 6, "mean_charge": -1.19, "in_the_perfect_crystal": -1.3}]}, "+3": {"guest": 1.52, "nearest_neighbours": [{"element": "O", "count": 6, "mean_charge": -1.23, "in_the_perfect_crystal": -1.3}]}, "+2": {"guest": 1.1, "nearest_neighbours": [{"element": "O", "count": 6, "mean_charge": -1.25, "in_the_perfect_crystal": -1.3}]}}}, "second_code": {"method": "Our DFT code repeated the stable states in r²SCAN as single points on VASP's structures and spins, with its own PAW files and its own energies of the elements. It then searched each for a lower electronic state, with the spin free and the atoms held. The structures, the band edges, any change in a larger supercell and any hydrogen-like estimate are taken from the first calculation, so those aren't checked.", "levels_above_valence_band": {"(+5/+4)": {"VASP_eV": 0.2, "dft_eV": 0.26, "difference_as_percent_of_the_gap": 2.0}, "(+4/+3)": {"VASP_eV": 1.35, "dft_eV": 1.43, "difference_as_percent_of_the_gap": 2.5}, "(+3/+2)": {"VASP_eV": 2.67, "dft_eV": 2.75, "difference_as_percent_of_the_gap": 2.6}}, "formation_energy_from_the_elements_in_mid_gap": {"dft_eV": 0.85, "difference_as_percent": -25.5}, "search_by_charge": {"+5": "It found no state more than 0.05 eV lower.", "+4": "It found no state more than 0.05 eV lower.", "+3": "It found no state more than 0.05 eV lower.", "+2": "It found no state more than 0.05 eV lower."}}}, "HSE06": {"method": {"name": "HSE06 supercell at one k-point, with the atoms relaxed from where r²SCAN left them after a search in PBEsol, and corrected for its size", "program": "Our DFT code, after the semilocal runs in VASP 6.6.1, with our own scripts for the search, the relaxations and the size correction", "known_error": "As it's run here, against 9 measured levels of interstitials (all in Si or Ge), this method was 0.13 eV off on average, or 12% of the gap (28% at worst), where guessing mid-gap is 26% off. Any that it didn't find in the gap (2) count as at its edge. That missed our pass mark, since it lacked over a fifth of the levels. It gave no value for 1 more. As it's run here, against 33 measured levels of 4d and 5d metals on a site (21 in Si or Ge), this method was 0.12 eV off on average, or 10% of the gap (32% at worst), and mostly too high, where guessing mid-gap is 26% off. Any that it didn't find in the gap (6) count as at its edge. That passed our mark. The tests of the method as it's run here weren't blind: the calculation, and our rules for which values count, were refined after results on those cases had been seen, though nothing was fitted to them."}, "values": {"host_band_gap_eV": 3.31, "stable_charges": null, "transition_levels": [{"charges": "+4/+3", "above_valence_band_eV": 1.18, "below_conduction_band_eV": 2.13}, {"charges": "+3/+2", "above_valence_band_eV": 2.7, "below_conduction_band_eV": 0.62}, {"charges": "+2/+1", "above_valence_band_eV": null, "below_conduction_band_eV": null}, {"charges": "+1/0", "above_valence_band_eV": null, "below_conduction_band_eV": null}], "capture_of_a_carrier": {"charge_before": 4, "captures": "electron", "zero_phonon_line_eV": 2.13, "relaxation_energy_eV": 0.78, "mean_phonon_energy_meV": 69, "huang_rhys_factor": 11.4, "classical_barrier_to_nonradiative_capture_eV": 0.58, "emission_peak_if_radiative_eV": 1.35, "emission_width_at_300_K_eV": 0.59}}}, "DD-RSH-CAM": {"method": {"name": "DD-RSH-CAM supercell at one k-point, with the atoms relaxed from where r²SCAN left them after a search in PBEsol, and corrected for its size", "program": "Our DFT code, after the semilocal runs in VASP 6.6.1, with our own scripts for the search, the relaxations and the size correction", "known_error": "As it's run here, against 9 measured levels of interstitials (all in Si or Ge), this method was 0.23 eV off on average, or 20% of the gap (54% at worst), and mostly too high, where guessing mid-gap is 26% off. Any that it didn't find in the gap (2) count as at its edge. That missed our pass mark, since it lacked over a fifth of the levels. It gave no value for 1 more. As it's run here, against 31 measured levels of 4d and 5d metals on a site (21 in Si or Ge), this method was 0.17 eV off on average, or 13% of the gap (32% at worst), and mostly too high, where guessing mid-gap is 25% off. Any that it didn't find in the gap (6) count as at its edge. That passed our mark. It gave no value for 2 more. The tests of the method as it's run here weren't blind: the calculation, and our rules for which values count, were refined after results on those cases had been seen, though nothing was fitted to them."}, "values": {"host_band_gap_eV": 4.78, "stable_charges": null, "transition_levels": [{"charges": "+5/+4", "above_valence_band_eV": 0.7, "below_conduction_band_eV": 4.08}, {"charges": "+4/+3", "above_valence_band_eV": 2.13, "below_conduction_band_eV": 2.65}, {"charges": "+3/+2", "above_valence_band_eV": 3.72, "below_conduction_band_eV": 1.06}, {"charges": "+2/+1", "above_valence_band_eV": null, "below_conduction_band_eV": null}, {"charges": "+1/0", "above_valence_band_eV": null, "below_conduction_band_eV": null}], "capture_of_a_carrier": {"charge_before": 4, "captures": "electron", "zero_phonon_line_eV": 2.65, "relaxation_energy_eV": 0.87, "mean_phonon_energy_meV": 73, "huang_rhys_factor": 11.9, "classical_barrier_to_nonradiative_capture_eV": 0.92, "emission_peak_if_radiative_eV": 1.78, "emission_width_at_300_K_eV": 0.63}}}}, "formation_energy_from_the_elements_in_mid_gap": {"about": "The guest comes from its element at 0 K, and any atom that it replaces returns to its own, so no compound limits their chemical potentials. The Fermi level is in the middle of HSE06's gap, and each method has its own lowest charge there. The elements have r²SCAN's structures and magnetic orders in each method, but for weak moments and moves worth under 0.05 eV, and any change that r²SCAN found in a larger supercell is added in each. Unless it's noted otherwise, the r²SCAN and rev-vdW-DF2 values are VASP's, shifted by our DFT code's difference from it on single points in r²SCAN. The HSE06 value comes from the same code and supercells as its levels, with no dispersion forces. The rev-vdW-DF2 value comes from single points in VASP on r²SCAN's structures and spins, at each charge within 0.5 eV of the lowest in r²SCAN. HSE06's and rev-vdW-DF2's formation energies haven't been checked against measurements. The shift of VASP's values is 0.29 eV downwards.", "r²SCAN": {"program": "VASP, shifted towards our DFT code", "charge": 3, "energy_eV": 0.85}, "HSE06": {"no_value": "It isn't settled in this method."}, "rev-vdW-DF2": {"program": "VASP, shifted towards our DFT code", "charge": 3, "energy_eV": 1.28}, "agreement": {"on_the_sign": "they agree", "spread_eV": 0.43, "spread_as_percent_of_the_mean_size": 40}}, "explaining_quantities": {"about": "These are for the first supercell, and the charges that came out stable, except those whose energy is only an estimate. Each functional relaxes from the last one's structure, and stops once it's predicted to gain under 8 meV more (16 in r²SCAN, after its first step), so distances may be a few hundredths of an Å off its own minimum, or still the last one's. One k-point can split bonds that should be equal, by as much as 6% for a soft centre in a narrow gap, and so a splitting of that size doesn't show a real distortion. A guest's move off its site may be false too. Orbitals are Kohn–Sham ones at the supercell's one k-point, which misses the band edges, and count from that functional's own valence-band top with no correction for the cell's charge, so they aren't transition levels. The nearest atoms needn't all be bonded.", "host_band_edges_on_r²SCAN's_structure_with_the_mean_potentials_aligned": {"r²SCAN": {"valence_band_top_eV": 0.0, "conduction_band_bottom_eV": 2.01}, "HSE06": {"valence_band_top_eV": -0.96, "conduction_band_bottom_eV": 2.31}}, "host_static_permittivity_in_r²SCAN_principal_values": [10.9, 10.9, 10.9], "r²SCAN": {"moments_and_shares": "within VASP's atomic spheres", "by_charge": {"+5": {"nearest_atoms_Å": {"O": [1.93, 1.97, 1.97, 1.98, 1.99, 1.99]}, "largest_move_of_a_host_atom_Å": 2.88, "the_cell's_moment_μB": 3, "moment_on_the_guest_μB": 2.07, "highest_filled_orbital": {"eV": -0.02, "percent_on_the_guest": 0}, "lowest_empty_orbital": {"eV": 0.48, "percent_on_the_guest": 68}}, "+4": {"nearest_atoms_Å": {"O": [1.97, 1.98, 1.99, 2.05, 2.05, 2.06]}, "largest_move_of_a_host_atom_Å": 2.83, "the_cell's_moment_μB": 2, "moment_on_the_guest_μB": 1.57, "highest_filled_orbital": {"eV": 0.45, "percent_on_the_guest": 72}, "lowest_empty_orbital": {"eV": 1.3, "percent_on_the_guest": 77}}, "+3": {"nearest_atoms_Å": {"O": [2.01, 2.03, 2.06, 2.06, 2.09, 2.13]}, "largest_move_of_a_host_atom_Å": 2.76, "the_cell's_moment_μB": 1, "moment_on_the_guest_μB": 0.87, "highest_filled_orbital": {"eV": 1.53, "percent_on_the_guest": 80}, "lowest_empty_orbital": {"eV": 2.4, "percent_on_the_guest": 84}}, "+2": {"nearest_atoms_Å": {"O": [2.1, 2.13, 2.13, 2.13, 2.15, 2.16]}, "largest_move_of_a_host_atom_Å": 2.66, "the_cell's_moment_μB": 0, "highest_filled_orbital": {"eV": 2.5, "percent_on_the_guest": 87}, "lowest_empty_orbital": {"eV": 2.7, "percent_on_the_guest": 5}}}}, "HSE06": {"moments_and_shares": "Hirshfeld's and Voronoi's, in our DFT code", "by_charge": {"+4": {"is_settled": false, "nearest_atoms_Å": {"O": [1.95, 1.96, 1.97, 2.02, 2.04, 2.04]}, "largest_move_of_a_host_atom_Å": 2.83, "the_cell's_moment_μB": 2, "moment_on_the_guest_μB": 1.55, "highest_filled_orbital": {"eV": 0.39, "percent_on_the_guest": 56}, "lowest_empty_orbital": {"eV": 2.9, "percent_on_the_guest": 68}}, "+3": {"is_settled": false, "nearest_atoms_Å": {"O": [1.99, 2.03, 2.06, 2.06, 2.08, 2.11]}, "largest_move_of_a_host_atom_Å": 2.77, "the_cell's_moment_μB": 1, "moment_on_the_guest_μB": 0.84, "highest_filled_orbital": {"eV": 1.53, "percent_on_the_guest": 68}, "lowest_empty_orbital": {"eV": 3.95, "percent_on_the_guest": 0}}, "+2": {"is_settled": false, "nearest_atoms_Å": {"O": [2.09, 2.12, 2.12, 2.13, 2.14, 2.17]}, "largest_move_of_a_host_atom_Å": 2.65, "the_cell's_moment_μB": 0, "highest_filled_orbital": {"eV": 2.69, "percent_on_the_guest": 76}, "lowest_empty_orbital": {"eV": 4.0, "percent_on_the_guest": 1}}}}, "DD-RSH-CAM": {"moments_and_shares": "Hirshfeld's and Voronoi's, in our DFT code", "by_charge": {"+5": {"is_settled": false, "nearest_atoms_Å": {"O": [1.89, 1.92, 1.93, 1.94, 1.95, 1.96]}, "largest_move_of_a_host_atom_Å": 2.87, "the_cell's_moment_μB": 3, "moment_on_the_guest_μB": 2.27, "highest_filled_orbital": {"eV": -0.02, "percent_on_the_guest": 0}, "lowest_empty_orbital": {"eV": 3.59, "percent_on_the_guest": 64}}, "+4": {"is_settled": false, "nearest_atoms_Å": {"O": [1.94, 1.95, 1.96, 2.02, 2.03, 2.03]}, "largest_move_of_a_host_atom_Å": 2.83, "the_cell's_moment_μB": 2, "moment_on_the_guest_μB": 1.64, "highest_filled_orbital": {"eV": 0.4, "percent_on_the_guest": 53}, "lowest_empty_orbital": {"eV": 4.79, "percent_on_the_guest": 68}}, "+3": {"is_settled": false, "nearest_atoms_Å": {"O": [1.99, 2.02, 2.06, 2.06, 2.08, 2.1]}, "largest_move_of_a_host_atom_Å": 2.77, "the_cell's_moment_μB": 1, "moment_on_the_guest_μB": 0.87, "highest_filled_orbital": {"eV": 1.5, "percent_on_the_guest": 66}, "lowest_empty_orbital": {"eV": 5.44, "percent_on_the_guest": 0}}, "+2": {"is_settled": false, "nearest_atoms_Å": {"O": [2.09, 2.13, 2.13, 2.13, 2.15, 2.17]}, "largest_move_of_a_host_atom_Å": 2.64, "the_cell's_moment_μB": 0, "highest_filled_orbital": {"eV": 2.7, "percent_on_the_guest": 76}, "lowest_empty_orbital": {"eV": 5.49, "percent_on_the_guest": 0}}}}}, "structure": {"host": {"relaxed_in": "r²SCAN", "relaxed_by": "our DFT code", "cell": {"a": 6.133, "c": 8.615}, "sites": [["Zn", "4a", 0, 0.225, 0], ["Zn", "4c", 0.2538, 0.2538, 0.375], ["Sn", "4b", 0.5, 0.2339, 0], ["O", "8d", 0.0103, 0.2554, 0.7561], ["O", "8d", 0.2574, 0.4776, 0.9901]], "starting_structure": "a calculated one from the Alexandria database"}, "defect_in_r²SCAN": {"supercell_vectors_Å": [[6.133, 6.133, -8.615], [6.133, -6.133, -8.615], [-6.133, 6.133, -8.615]], "the_16_nearest_atoms_from_the_guest_by_charge_Å": {"+5": [["O", -1.43, -1.29, 0.03], ["O", -0.03, 0.06, 1.96], ["O", 1.4, -1.39, -0.01], ["O", 0.03, 0.03, -1.98], ["O", 1.47, 1.33, -0.09], ["O", -1.46, 1.34, 0.05], ["Zn", -0.53, -3.02, -0.15], ["Zn", 1.42, -1.56, -2.26], ["Zn", -1.46, -1.52, 2.25], ["Sn", -1.5, 1.58, 2.19], ["Sn", 1.48, 1.55, -2.24], ["Sn", 3.13, -0.13, -0.03], ["Sn", -3.15, -0.12, -0.02], ["O", -2.89, 0.02, 2.03], ["O", 2.87, 0.0, -2.07], ["O", -0.14, -3.08, 1.85]], "+4": [["O", -0.03, 0.06, 1.97], ["O", -1.49, -1.31, 0.05], ["O", 0.04, 0.02, -1.99], ["O", 1.48, -1.42, -0.02], ["O", -1.53, 1.36, 0.05], ["O", 1.56, 1.34, -0.09], ["Zn", -0.52, -2.97, -0.15], ["Sn", -1.5, 1.57, 2.16], ["Zn", -1.47, -1.51, 2.23], ["Zn", 1.45, -1.55, -2.23], ["Sn", 1.49, 1.54, -2.21], ["Sn", 3.13, -0.12, -0.02], ["Sn", -3.14, -0.1, -0.02], ["O", -2.91, 0.03, 2.05], ["O", 2.9, 0.0, -2.09], ["Zn", 1.54, 3.06, 1.07]], "+3": [["O", -1.5, -1.32, 0.1], ["O", -0.05, 0.05, 2.03], ["O", 1.57, 1.33, -0.1], ["O", 0.05, -0.01, -2.06], ["O", -1.59, 1.36, 0.06], ["O", 1.52, -1.5, -0.07], ["Zn", -0.5, -2.93, -0.16], ["Sn", -1.49, 1.54, 2.15], ["Zn", -1.45, -1.5, 2.21], ["Sn", 1.47, 1.5, -2.21], ["Zn", 1.43, -1.55, -2.23], ["Sn", 3.09, -0.16, -0.02], ["Sn", -3.13, -0.11, -0.01], ["Zn", 1.53, 3.02, 1.06], ["Zn", 1.58, -0.02, 3.2], ["Zn", -1.56, 3.02, -1.15]], "+2": [["O", -1.61, -1.34, 0.15], ["O", -1.59, 1.41, 0.05], ["O", -0.08, 0.04, 2.13], ["O", 1.61, 1.39, -0.12], ["O", 0.08, 0.01, -2.15], ["O", 1.57, -1.49, -0.08], ["Zn", -0.44, -2.79, -0.16], ["Sn", -1.45, 1.56, 2.14], ["Zn", -1.45, -1.46, 2.21], ["Zn", 1.44, -1.5, -2.22], ["Sn", 1.45, 1.53, -2.19], ["Sn", 3.1, -0.11, -0.03], ["Sn", -3.14, -0.06, -0.01], ["Zn", 1.57, 0.02, 3.19], ["Zn", 1.54, 3.04, 1.04], ["Zn", -1.55, 3.04, -1.13]]}}}, "notes": {"on all the methods": ["Charges from +6 to 0 were calculated, in a supercell of 112 atoms whose images lie 12.2 Å apart. There, at one mean-value k-point, away from Γ, VASP relaxed 106 defect structures with PBEsol, and then, with r²SCAN, the best at each charge that the defect held. A relaxation stops, often at its first step in the second functional, once it is predicted to gain under 4 meV more in the first or 8 meV in the second (16 after its first step), and that gain is counted. One that runs out of steps may have up to 50 meV left. The size correction (after Kumagai and Oba) uses a static permittivity of 10.9. Of the structures in PBEsol, 48 began from random places, at charges of +5, +4, +3 and +2, and one of these came to no usable end. Where PBEsol left other forms near the best there, the lowest few were relaxed in r²SCAN too. Last, three in PBEsol began from the best structure of a nearby charge. That stage found no clearly lower state that is counted.", "With r²SCAN, VASP also ran the states that are stable or nearly so in a larger supercell, of 280 atoms whose images lie 16.2 Å apart, but at a charge of +2, a filled level lies too near an empty one there to be sure that it holds its electrons. So they all keep the first cell's energies, of which that state's is less sure than usual.", "Only its likeliest places and some random ones were calculated, so a lower one may have been missed.", "A guest that takes a host atom's site, and leaves that atom between the others, can count as this defect too, but the search often misses such forms. The values aren't compared with those of the two as separate defects, which may cost less.", "Only the nearest neighbours are listed, so longer bonds may be left out.", "Every value leaves out spin–orbit coupling, which in r²SCAN hardly changes the host's gap.", "The host was relaxed with its symmetry kept. On a coarser k-mesh that both codes took, VASP's gap with the supercell's PAW files differs from our DFT code's in HSE06 by −0.052 eV (−1.6%), and in DD-RSH-CAM by −0.070 eV (−1.5%). The conduction-band bottom is set by our DFT code's gap, so depths below it from VASP's cells would change by as much against VASP's own.", "DD-RSH-CAM's share of exact exchange comes from the electronic permittivity in r²SCAN, and wasn't made self-consistent. Fitted to the screening in the random-phase approximation on r²SCAN's bands, its inverse range is 1.46 Å⁻¹.", "The search can still miss a lower structure. In 91 settled defects of a random sample, twelve further random starting structures at each charge that they held lowered the least energy at some Fermi level by over 0.1 eV in 11, in r²SCAN's first supercell. The median of those falls was 0.4 eV (17% of the gap), and the largest 1.9 eV. Counting unstable charges too, 27 of 424 states fell by over 0.1 eV. This record's values include no such further random structures.", "To scale any error here, 0.1 eV is 3.1% of this crystal's gap in HSE06. The tests and other runs of ours that the methods' notes cite mostly used earlier builds of the programs."], "on r²SCAN": ["Aligned by the mean electrostatic potential, HSE06's valence-band top lies 0.96 eV below r²SCAN's, and its conduction-band bottom 0.30 eV above r²SCAN's, whose gap is 2.01 eV with the supercell's settings. Unless it is said below, a deep level stays put while those edges move, so its depth changes by that edge's shift.", "The level (+2/+1) isn't settled: at a charge of +1, no sure result came of the search for a distortion that traps its electron. It isn't known whether the defect can turn negative.", "At a charge of +2, it has 6 O at 2.10 to 2.16 Å, and one Zn atom has moved 2.7 Å away from it. At a charge of +3, with one unpaired electron and 86% of the atoms' spin on one Ru, it has 6 O at 2.01 to 2.13 Å, and one Zn atom has moved 2.8 Å away from it. At a charge of +4, with two unpaired electrons and 81% of the atoms' spin on one Ru, it has 6 O at 1.97 to 2.06 Å, and one Zn atom has moved 2.8 Å away from it. At a charge of +5, with three unpaired electrons and 72% of the atoms' spin on one Ru, it has 6 O at 1.93 to 1.99 Å, and one Zn atom has moved 2.9 Å away from it.", "At a charge of +4 the defect can capture an electron from the conduction-band bottom, which frees 1.93 eV. The atoms then move, by 1.4 amu^½ Å in mass-weighted distance, and give 0.67 eV to phonons, so the emission peaks at 1.25 eV. Of that relaxation, 0.29 eV is the correction for the cell's size, mostly for the ions' polarisation beyond it. The motion and its forces are only those within the cell. By the forces that set off that motion, the phonons' mean energy is 64 meV, and so the Huang–Rhys factor is 11. That makes the band 0.49 eV wide at half its height in the cold, and 0.53 eV at 300 K. The two states' parabolas cross 0.58 eV up, which is the classical barrier to capture without light. Any error in HSE06's gap passes into these energies. Stiff modes rule the phonons' mean energy, so the Huang–Rhys factor is a lower bound. This isn't the light of a transition within Ru's own d or f shells, which wasn't calculated. In our tests of an earlier version of this method in GaN, emission peaks were 0.15 to 0.9 eV too low, or 4 to 26% of its gap.", "At a charge of +4 at least one starting structure didn't settle, or moved atoms too far out for this cell, and is left out. Where Ru has a partly filled d or f shell, its levels are less sure, since r²SCAN misplaces such a shell. That near the valence-band top, and at so high a charge, (+5/+4) may not lie in the gap at all, given the error of the correction for the cell's size. At a charge of +5 the correction for the cell's size is 4.3 eV. It takes the charge as a point, and hasn't been tested here at so high a charge, so what rests on that state is less sure than usual.", "These further numbers aren't settled. By r²SCAN's own states, at +6, +5, +4, +3, +2, +1 and 0, (+1/0) lies 0.49 eV inside the conduction band, and (+2/+1) lies 1.25 eV inside the conduction band.", "Whether a charge more negative than +1 is stable isn't known, since that turns on an energy that this method can't give.", "These numbers aren't settled, and are only for information. With the Fermi level at the valence-band top, the formation energy came out at 1.78 eV or less at a charge of +1 and 5.02 eV or less at 0. A bound isn't a run's energy, but that of the next charge with a weakly bound carrier added.", "With the Fermi level at the valence-band top, the formation energy is −4.54 eV at a charge of +6. By these runs that charge is never stable, and in a larger cell the defect may not keep it.", "With the Fermi level less than 1.35 eV above the valence-band top its energy is below zero, so it would form until it had pushed the Fermi level back.", "The size correction reaches 4.3 eV, so the energy at a charge of +5, +4 and +3 is less sure. The level (+5/+4) lies inside r²SCAN's own valence band, and would leave the gap if it moved with that edge to HSE06's. By this method, the last hole at a charge of +5 is bound hardly more deeply, if at all, than one that traps itself in the perfect crystal, which gains 0.42 eV with its self-interaction avoided. So it may belong or pass to the host, and that charge may not be stable. HSE06 often makes so wide a gap too narrow, by a few tenths of an eV or, in the widest, by over 2 eV, so levels may lie further from one edge or both than is given, and one just inside the true gap may be missed. The edges' error also passes into the formation energies of charged states, and of those with a shallow or localised carrier.", "The chemical potentials rest on energies at 0 K in r²SCAN, by our DFT code, of the elements, the host and any competing phases, each relaxed within its symmetry and searched for lower magnetic states in small cells. Those phases were picked from lists of known and predicted crystals by earlier calculations and learned potentials' estimates, so one may have been missed. Unmeasured cells that seem to be only the host with a little of the guest weren't counted.", "At a charge of +5, +4, +3 and +2 it has in effect taken one Zn's site in the first supercell, so the atom without a site is the host's."], "on HSE06": ["Our DFT code then relaxed the perfect cell and eight of the defect's structures in HSE06, on the same lattice. The perfect cell's atoms moved by up to 0.02 Å, which gained 0.13 eV, and the defect's structures were given the same moves beforehand. The valence-band top and the gap of 3.31 eV are HSE06's by our DFT code for the crystal's own cell, whose atoms were relaxed likewise, but on a k-mesh and with its symmetry kept. That widened the gap by 0.04 eV.", "At each structure's end our DFT code searched for a lower electronic state, with the net spin free. The atoms were held in that search, so it can miss a state that is lower only once they have moved. At a charge of +6 the state that counts is that search's, with opposed moments and no net spin, and lies 0.03 eV below the state with no net spin from which the search began, which is part of its gain on relaxing. At a charge of 0 the state that counts is that search's, with opposed moments and no net spin, and lies 0.13 eV below the state with no net spin from which the search began, which is part of its gain on relaxing.", "As the Fermi level rises through the gap, the defect's charge seems to go from +4 to +3, then +2, then +1, then 0. (+4/+3) lies 1.18 eV above the valence-band top and 2.13 eV below the conduction-band bottom. (+3/+2) lies 2.70 eV above the valence-band top and 0.62 eV below the conduction-band bottom. (+2/+1) isn't settled: at a charge of +1, no sure result came of the search for a distortion that traps its electron. (+1/0) isn't settled: at a charge of +1, no sure result came of the search for a distortion that traps its electron. It isn't known whether the defect can turn negative.", "Counting from the valence-band top, the study from r²SCAN's energies, in HSE06's gap of 3.27 eV on r²SCAN's structure, has (+5/+4) at 0.20 eV; (+4/+3) at 1.35 eV; (+3/+2) at 2.67 eV; (+2/+1) not settled; (+1/0) not settled. Not all of that study's levels are settled.", "At a charge of +2, it has 6 O at 2.09 to 2.17 Å, and one Zn atom has moved 2.6 Å away from it. At a charge of +3, with one unpaired electron and 83% of the atoms' spin on one Ru, it has 6 O at 1.99 to 2.11 Å, and one Zn atom has moved 2.8 Å away from it. At a charge of +4, with two unpaired electrons and 77% of the atoms' spin on one Ru, it has 6 O at 1.95 to 2.04 Å, and one Zn atom has moved 2.8 Å away from it.", "The defect's own relaxation in HSE06 gained 0.59 eV at +6, 0.09 eV at +5, 0.07 eV at +4, 0.04 eV at +3, 0.03 eV at +2, 0.04 eV at +1 and 0.22 eV at 0.", "At a charge of +4 the defect can capture an electron from the conduction-band bottom, which frees 2.13 eV. The atoms then move, by 1.5 amu^½ Å in mass-weighted distance, and give 0.78 eV to phonons, so the emission peaks at 1.35 eV. Of that relaxation, 0.30 eV is the correction for the cell's size, mostly for the ions' polarisation beyond it. The motion and its forces are only those within the cell. By the forces that set off that motion, the phonons' mean energy is 69 meV, and so the Huang–Rhys factor is 11. That makes the band 0.55 eV wide at half its height in the cold, and 0.59 eV at 300 K. The two states' parabolas cross 0.58 eV up, which is the classical barrier to capture without light. Any error in HSE06's gap passes into these energies. Stiff modes rule the phonons' mean energy, so the Huang–Rhys factor is a lower bound. This isn't the light of a transition within Ru's own d or f shells, which wasn't calculated. This hybrid's light, as it's calculated here, wasn't checked against measurement.", "At a charge of +4 at least one starting structure didn't settle, or moved atoms too far out for this cell, and is left out. Where Ru has a partly filled d or f shell, its levels are less sure, since its starting structures and spins come from semilocal functionals, and a hybrid too can misplace such a shell.", "These further numbers aren't settled. Another state at a charge of +1 isn't counted, since some of the charge is in a band. If it is counted, then by HSE06's own states, at +6, +5, +4, +3, +2, +1 and 0, (+2/+1) lies 0.61 eV inside the conduction band, and (+1/0) lies 1.38 eV inside the conduction band. The energy of so spread an electron depends on the cell. At its one k-point, the perfect crystal's lowest empty level lies 0.71 eV above the conduction-band bottom, and the electron gains up to 0.10 eV by exchange with itself.", "HSE06 often makes so wide a gap too narrow, by a few tenths of an eV or, in the widest, by over 2 eV, so levels may lie further from one edge or both than is given, and one just inside the true gap may be missed.", "At a charge of +4, +3 and +2 it has in effect taken one Zn's site in the first supercell, so the atom without a site is the host's."], "on DD-RSH-CAM": ["Our DFT code then relaxed the perfect cell and eight of the defect's structures in DD-RSH-CAM, on the same lattice. The perfect cell's atoms moved by up to 0.04 Å, which gained 0.55 eV, and the defect's structures were given the same moves beforehand. The valence-band top and the gap of 4.78 eV are DD-RSH-CAM's by our DFT code for the crystal's own cell, whose atoms were relaxed likewise, but on a k-mesh and with its symmetry kept. That widened the gap by 0.08 eV. DD-RSH-CAM's share of exact exchange falls from 100% at short range to 24% at long range, which is the inverse of the crystal's electronic permittivity, and is half way between at 0.3 Å.", "At each structure's end our DFT code searched for a lower electronic state, with the net spin free. The atoms were held in that search, so it can miss a state that is lower only once they have moved. At a charge of +6 the state that counts is that search's, with two unpaired electrons, and lies 0.86 eV below the state with no net spin from which the search began, which is part of its gain on relaxing. At a charge of +1 the state that counts is that search's, with three unpaired electrons, and lies 0.28 eV below the state with one unpaired electron from which the search began, which is part of its gain on relaxing. At a charge of 0 the state that counts is that search's, with two unpaired electrons, and lies 0.73 eV below the state with no net spin from which the search began, which is part of its gain on relaxing.", "As the Fermi level rises through the gap, the defect's charge seems to go from +5 to +4, then +3, then +2, then +1, then 0. (+5/+4) lies 0.70 eV above the valence-band top and 4.08 eV below the conduction-band bottom. (+4/+3) lies 2.13 eV above the valence-band top and 2.65 eV below the conduction-band bottom. (+3/+2) lies 3.72 eV above the valence-band top and 1.06 eV below the conduction-band bottom. (+2/+1) isn't settled: at a charge of +1, no sure result came of the search for a distortion that traps its electron. (+1/0) isn't settled: at a charge of +1, no sure result came of the search for a distortion that traps its electron. It isn't known whether the defect can turn negative.", "Counting from the valence-band top, the study from r²SCAN's energies, in HSE06's gap of 3.3 eV, has (+5/+4) at 0.20 eV; (+4/+3) at 1.35 eV; (+3/+2) at 2.67 eV; (+2/+1) not settled; (+1/0) not settled. That puts (+5/+4) 3.07 eV, (+4/+3) 1.93 eV and (+3/+2) 0.60 eV below HSE06's conduction-band bottom. Not all of that study's levels are settled.", "At a charge of +2, it has 6 O at 2.09 to 2.17 Å, and one Zn atom has moved 2.6 Å away from it. At a charge of +3, with one unpaired electron and 86% of the atoms' spin on one Ru, it has 6 O at 1.99 to 2.10 Å, and one Zn atom has moved 2.8 Å away from it. At a charge of +4, with two unpaired electrons and 82% of the atoms' spin on one Ru, it has 6 O at 1.94 to 2.03 Å, and one Zn atom has moved 2.8 Å away from it. At a charge of +5, with three unpaired electrons and 75% of the atoms' spin on one Ru, it has 6 O at 1.89 to 1.96 Å, and one Zn atom has moved 2.9 Å away from it.", "The defect's own relaxation in DD-RSH-CAM gained 2.06 eV at +6, 0.20 eV at +5, 0.14 eV at +4, 0.07 eV at +3, 0.06 eV at +2, 0.47 eV at +1 and 0.86 eV at 0.", "At a charge of +4 the defect can capture an electron from the conduction-band bottom, which frees 2.65 eV. The atoms then move, by 1.5 amu^½ Å in mass-weighted distance, and give 0.87 eV to phonons, so the emission peaks at 1.78 eV. Of that relaxation, 0.29 eV is the correction for the cell's size, mostly for the ions' polarisation beyond it. The motion and its forces are only those within the cell. By the forces that set off that motion, the phonons' mean energy is 73 meV, and so the Huang–Rhys factor is 12. That makes the band 0.59 eV wide at half its height in the cold, and 0.63 eV at 300 K. The two states' parabolas cross 0.92 eV up, which is the classical barrier to capture without light. Any error in DD-RSH-CAM's gap passes into these energies. Stiff modes rule the phonons' mean energy, so the Huang–Rhys factor is a lower bound. This isn't the light of a transition within Ru's own d or f shells, which wasn't calculated. This hybrid's light, as it's calculated here, wasn't checked against measurement.", "At a charge of +4 at least one starting structure didn't settle, or moved atoms too far out for this cell, and is left out. Where Ru has a partly filled d or f shell, its levels are less sure, since its starting structures and spins come from semilocal functionals, and a hybrid too can misplace such a shell. At a charge of +5 the correction for the cell's size is 3.4 eV. It takes the charge as a point, and hasn't been tested here at so high a charge, so what rests on that state is less sure than usual.", "These further numbers aren't settled. Another state at a charge of +1 isn't counted, since some of the charge is in a band. If it is counted, then by DD-RSH-CAM's own states, at +6, +5, +4, +3, +2, +1 and 0, (+2/+1) lies 0.31 eV inside the conduction band, and (+1/0) lies 0.73 eV inside the conduction band. The energy of so spread an electron depends on the cell. At its one k-point, the perfect crystal's lowest empty level lies 0.74 eV above the conduction-band bottom, and the electron gains up to 0.40 eV by exchange with itself.", "In the study in r²SCAN, the last hole at a charge of +5 is bound hardly more deeply, if at all, than one that traps itself in the perfect crystal, which gains 0.42 eV with its self-interaction avoided. So it may belong or pass to the host, and that charge may not be stable. In our tests on oxides of Zn, Cd or main-group metals, DD-RSH-CAM's gap was usually wider than the measured one, in nine of them by 0.7 eV on average. So this gap may be too wide, and levels may lie nearer one edge or both than is given.", "At a charge of +5, +4, +3 and +2 it has in effect taken one Zn's site in the first supercell, so the atom without a site is the host's."]}, "run_times": ["HSE06 single point, with a search for lower states, in our DFT code (112 atoms): 18 s on one H100.", "HSE06 relaxation, with a search for lower states, in our DFT code (112 atoms): 21 s on one H200.", "HSE06 band edges of the host in our DFT code (28 atoms): 30 s on 16 vCPUs (AMD EPYC).", "HSE06 relaxation of the host's own cell in our DFT code (28 atoms): 87 s on 8 vCPUs (AMD EPYC).", "HSE06 band edges of the host in our DFT code (28 atoms): 61 s on 8 vCPUs (AMD EPYC).", "HSE06 relaxation, with a search for lower states, in our DFT code, 8 runs (113 atoms): 596 to 4,234 s each on 16 vCPUs (AMD EPYC, Intel Xeon).", "DD-RSH-CAM single point, with a search for lower states, in our DFT code, 2 runs (112 to 113 atoms): 419 to 1,798 s each on 16 vCPUs (AMD EPYC, Intel Xeon).", "DD-RSH-CAM relaxation, with a search for lower states, in our DFT code, 9 runs (112 to 113 atoms): 544 to 9,515 s each on 16 vCPUs (AMD EPYC, Intel Xeon).", "DD-RSH-CAM band edges of the host in our DFT code (28 atoms): 41 s on 16 vCPUs (AMD EPYC).", "DD-RSH-CAM relaxation of the host's own cell in our DFT code (28 atoms): 169 s on 8 vCPUs (Intel Xeon).", "DD-RSH-CAM band edges of the host in our DFT code (28 atoms): 123 s on 8 vCPUs (AMD EPYC).", "HSE06 single point, with a search for lower states, in our DFT code (113 atoms): 1,244 s on 16 vCPUs (Intel Xeon).", "HSE06 single point of a reference in our DFT code (2 atoms): 45 s on 8 vCPUs (AMD EPYC).", "r²SCAN single point, with a search for lower states, in our DFT code, 5 runs (112 to 113 atoms): 63 to 163 s each on 16 vCPUs (AMD EPYC, Intel Xeon).", "r²SCAN single point of a reference in our DFT code (2 atoms): 10 s on 8 vCPUs (AMD EPYC)."]}